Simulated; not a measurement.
{"formula": "LaZrS3", "space_group": "Cmcm", "property": "relaxed structure and formation energy", "method": {"name": "r²SCAN", "program": "dft", "known_error": "On compounds other than oxides and halides in our tests, it missed measured formation enthalpies by 0.06 eV per atom and volumes by 1.6% on average. Its competing phases and elements may have used any of our builds. Put on one zero, their energies agreed within 0.13 meV per atom in nine of ten, but about one magnetic run in fifty ended in another state."}, "notes": ["A learned potential took the relaxation's first steps, and DFT finished it. No distortion of lower symmetry was looked for, except any that an order of spins or orbitals brings, so the crystal may be unstable against one.", "The hull is built from a list of measured and predicted phases of these elements, in the same method. Most of those were relaxed by a learned potential and then loosely by DFT, which in a few left the potential's cell as it was.", "In our tests the cohesive energies of 22 transition metals missed by 0.4 eV per atom on average, and a compound carries its elements' errors in proportion.", "The states at the Fermi level are averaged over about 0.1 eV.", "A label such as S1 counts that element's sites, in the structure's order.", "Our list of phases has no other structure of this formula, so none was compared."], "structure": {"cell": {"a": 3.822, "b": 12.279, "c": 9.485}, "sites": [["La", "4c", 0, 0.2483, 0.25], ["Zr", "4a", 0, 0, 0], ["S", "4c", 0, 0.9279, 0.25], ["S", "8f", 0, 0.3615, 0.5592]], "relaxed_in": "r²SCAN", "before_relaxation": {"source": "a calculated one from the Open Quantum Materials Database", "space_group": "Cmcm", "cell": {"a": 3.822, "b": 12.251, "c": 9.496}, "sites": [["La", "4c", 0, 0.2474, 0.25], ["Zr", "4a", 0, 0, 0], ["S", "4c", 0, 0.9264, 0.25], ["S", "8f", 0, 0.3609, 0.5604]]}}, "values": {"formation_energy_eV_per_atom": -2.181, "energy_above_hull_meV_per_atom": 28, "cohesive_energy_eV_per_atom": 5.88, "band_gap_eV": 0.0, "states_at_fermi_level_per_eV_per_atom": 0.29, "unenhanced_sommerfeld_coefficient_mJ_per_K2_per_mol_of_atoms": 0.69, "density_g_per_cm3": 4.87, "volume_Å3_per_atom": 22.26, "magnetic_order": "none", "dimensions_of_bonding": 3, "is_polar": false, "nearest_neighbours_Å": {"Zr–S": 2.53, "La–S": 2.92}, "neighbours": {"La": "8 S (2 at 2.92, 4 at 2.96 and 2 at 3.25 Å) [1 more S at 3.93 Å]", "Zr": "6 S (2 at 2.53 and 4 at 2.62 Å) [ZrS₆ octahedron, angles 86 to 94°]", "S1": "2 Zr at 2.53 Å (139° apart) and 2 La at 2.92 Å", "S2": "2 Zr at 2.62 Å (94° apart) and 3 La (2 at 2.96 and 1 at 3.25 Å)"}, "shortest_distances_of_other_pairs_Å": {"La–La": 3.82, "Zr–Zr": 3.82, "La–Zr": 3.86}, "lowest_mixture_of_other_formulas": [{"formula": "La2ZrS5", "space_group": "Pnma", "share_of_atoms": 0.8, "formation_energy_eV_per_atom": -2.297, "structure_is_from": "the Materials Project"}, {"formula": "ZrS", "space_group": "P-6m2", "share_of_atoms": 0.2, "formation_energy_eV_per_atom": -1.859, "structure_is_by_analogy": true}], "energy_above_that_mixture_meV_per_atom": 28}, "notes_on_the_results": {"notes": ["Through its 8 S, La shares faces with 2 La, edges with 4 La and 6 Zr, and corners with 4 Zr. Through its 6 S, Zr shares edges with 6 La and 2 Zr, and corners with 4 La and 2 Zr (Zr–S–Zr 139°).", "The formation energy is relative to double hcp La, ω-Zr (lower in r²SCAN than its usual form) and orthorhombic S₈.", "No lower state came from starting with parallel or opposed spins. The first, coarse run had moments, which died in the relaxation.", "Its electrons could fill whole bands, but these overlap the next by at least 1.61 eV."]}, "run_times": {"relaxation_and_ground_state": ["The learned potential PET-MAD, first guess at the structure, which DFT may not use (10 atoms): 14 s on 4 vCPUs (AMD EPYC).", "r²SCAN single point, 8 runs (10 atoms): from 9 s (162 k-points, light settings) to 19 s (162 k-points, spin-polarised, light settings) on 4 vCPUs (AMD EPYC), summing to 1.9 min.", "r²SCAN single point, 5 runs (spin-polarised, light settings): from 10 s (10 atoms, 162 k-points) to 16 s (20 atoms, 96 k-points) on 16 vCPUs (AMD EPYC), summing to 61 s.", "r²SCAN relaxation, 3 runs (10 atoms): from 14 s (432 k-points, 4 steps) to 18 s (160 k-points, spin-polarised, 5 steps) on 16 vCPUs (AMD EPYC), summing to 47 s.", "r²SCAN single point with band energies (10 atoms, 240 k-points, bands at 187 k-points): 11 s on 16 vCPUs (AMD EPYC).", "Together these used 40 vCPU-minutes."]}}